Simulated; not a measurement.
{"series": "on hydroxylated monoclinic HfO₂(-111), with 2.3 terminal OH and 2.3 bridging OH per nm²: MBr₃ binds at O–H and loses Br as HBr", "what_changes": "the central atom M", "about": "These values are gathered from the members' own records, and the series may have further members that aren't given here. A pair of members is compared in the methods that have both. The methods disagree on it if two put it in opposite orders, each by more than any stated margin, and it's otherwise too close to tell if one is within that margin. Signs are counted likewise. A percentage is null where the mean size is within the margin. Agreement between methods doesn't show that they're right.", "quantities": [{"quantity": "the largest rise on the whole way from the reactants to the products, any desorption included, in eV", "methods_and_checks": ["Plane-wave PAW DFT on slabs in VASP 6.6.1, with no zero-point terms. A learned potential proposed the structures, r²SCAN+rVV10 converged them, and any other method is a single point on those. This sort of step missed our check against measurements. Against 4 measured apparent activation energies, of silanes with silica's OH and of water with Al–CH₃, with zero-point terms added, r²SCAN+rVV10 was off by 0.27 eV on average (31% of their mean size), and too low in 2. On the same structures the error was 0.26 eV (30%) in HSE06-D3(BJ), 0.28 eV (33%) in rev-vdW-DF2, 0.48 eV (56%) in RPBE. Of 5 differences over 0.3 eV between those cases, r²SCAN+rVV10 had the right sign in 3, and was off by 0.45 eV (55%) on average. One reference was measured in supercritical CO₂, and one is our slope through two measured rates. No barrier of a metal precursor, or on a nitride, was checked. As a rough test of energies, one molecule's ligand exchanges in r²SCAN+rVV10 released this share of a whole cycle's measured heat, which includes the film's condensation: 72% for Al₂O₃. These checks, and any counts of repeated searches, are from calculations in our DFT code, another code. On our DFT code's structures for 81 cases, VASP's barriers and energies differed from that code's by a mean 0.016 eV in r²SCAN+rVV10 (1.4% of their mean size), by 0.009 eV or less in HSE06-D3(BJ) and RPBE (under 1%), and by 0.031 eV in rev-vdW-DF2 (3%). In the 38 quickest of 64 cases that were repeated whole, r²SCAN+rVV10's values differed by a median 0.013 eV (1%). But three of those searches ended with another path or site, and had values up to fourfold, or 1.5 eV, apart. RPBE has no dispersion term, so can put a state that dispersion binds, as it does a large adsorbed molecule, far too high. The methods' agreement is therefore also counted without it."], "members": [{"member": "Al (monomer)", "note": "Its own record lists a doubt.", "r²SCAN+rVV10": 1.25, "HSE06-D3(BJ)": 1.33, "rev-vdW-DF2": 1.13, "RPBE": 0.7}, {"member": "B", "note": "Its own record lists a doubt. Its path starts with one bond already parted, for which no saddle was located. Its largest rise ends at a product far above its lowest.", "r²SCAN+rVV10": 1.69, "HSE06-D3(BJ)": 1.79, "rev-vdW-DF2": 1.53, "RPBE": 0.65}], "agreement": {"margin": 0.03, "all methods but RPBE": {"on_each_member's_sign": {"agree": 2, "disagree": 0}, "on_each_pair's_order": {"agree": 1, "disagree": 0}}, "all methods": {"on_each_member's_sign": {"agree": 2, "disagree": 0}, "on_each_pair's_order": {"agree": 0, "disagree": 1}}, "HSE06-D3(BJ) against r²SCAN+rVV10": {"on_each_member's_sign": {"agree": 2, "disagree": 0}, "on_each_pair's_order": {"agree": 1, "disagree": 0}, "mean_difference": 0.09, "mean_absolute_difference_as_percent_of_the_mean_size": 6.1, "mean_absolute_difference_in_changes_between_members_as_percent_of_their_mean_size": 4.5}, "rev-vdW-DF2 against r²SCAN+rVV10": {"on_each_member's_sign": {"agree": 2, "disagree": 0}, "on_each_pair's_order": {"agree": 1, "disagree": 0}, "mean_difference": -0.14, "mean_absolute_difference_as_percent_of_the_mean_size": 9.5, "mean_absolute_difference_in_changes_between_members_as_percent_of_their_mean_size": 9.1}, "RPBE against r²SCAN+rVV10": {"on_each_member's_sign": {"agree": 2, "disagree": 0}, "on_each_pair's_order": {"agree": 0, "disagree": 1}, "mean_difference": -0.795, "mean_absolute_difference_as_percent_of_the_mean_size": 54.1, "mean_absolute_difference_in_changes_between_members_as_percent_of_their_mean_size": 111.4}}}, {"quantity": "the reaction energy, in eV", "methods_and_checks": ["Plane-wave PAW DFT on slabs in VASP 6.6.1, with no zero-point terms. A learned potential proposed the structures, r²SCAN+rVV10 converged them, and any other method is a single point on those. This sort of step missed our check against measurements. Against 4 measured apparent activation energies, of silanes with silica's OH and of water with Al–CH₃, with zero-point terms added, r²SCAN+rVV10 was off by 0.27 eV on average (31% of their mean size), and too low in 2. On the same structures the error was 0.26 eV (30%) in HSE06-D3(BJ), 0.28 eV (33%) in rev-vdW-DF2, 0.48 eV (56%) in RPBE. Of 5 differences over 0.3 eV between those cases, r²SCAN+rVV10 had the right sign in 3, and was off by 0.45 eV (55%) on average. One reference was measured in supercritical CO₂, and one is our slope through two measured rates. No barrier of a metal precursor, or on a nitride, was checked. As a rough test of energies, one molecule's ligand exchanges in r²SCAN+rVV10 released this share of a whole cycle's measured heat, which includes the film's condensation: 72% for Al₂O₃. These checks, and any counts of repeated searches, are from calculations in our DFT code, another code. On our DFT code's structures for 81 cases, VASP's barriers and energies differed from that code's by a mean 0.016 eV in r²SCAN+rVV10 (1.4% of their mean size), by 0.009 eV or less in HSE06-D3(BJ) and RPBE (under 1%), and by 0.031 eV in rev-vdW-DF2 (3%). In the 38 quickest of 64 cases that were repeated whole, r²SCAN+rVV10's values differed by a median 0.013 eV (1%). But three of those searches ended with another path or site, and had values up to fourfold, or 1.5 eV, apart. RPBE has no dispersion term, so can put a state that dispersion binds, as it does a large adsorbed molecule, far too high. The methods' agreement is therefore also counted without it."], "members": [{"member": "Al (monomer)", "note": "Its own record lists a doubt.", "r²SCAN+rVV10": -2.19, "HSE06-D3(BJ)": -2.33, "rev-vdW-DF2": -1.95, "RPBE": -1.21}, {"member": "B", "note": "Its own record lists a doubt. Its largest rise ends at a product far above its lowest.", "r²SCAN+rVV10": -2.5, "HSE06-D3(BJ)": -2.74, "rev-vdW-DF2": -2.23, "RPBE": -1.21}], "agreement": {"margin": 0.03, "all methods but RPBE": {"on_each_member's_sign": {"agree": 2, "disagree": 0}, "on_each_pair's_order": {"agree": 1, "disagree": 0}}, "all methods": {"on_each_member's_sign": {"agree": 2, "disagree": 0}, "on_each_pair's_order": {"agree": 0, "disagree": 0, "too_close_to_tell": 1}}, "HSE06-D3(BJ) against r²SCAN+rVV10": {"on_each_member's_sign": {"agree": 2, "disagree": 0}, "on_each_pair's_order": {"agree": 1, "disagree": 0}, "mean_difference": -0.19, "mean_absolute_difference_as_percent_of_the_mean_size": 8.1, "mean_absolute_difference_in_changes_between_members_as_percent_of_their_mean_size": 32.3}, "rev-vdW-DF2 against r²SCAN+rVV10": {"on_each_member's_sign": {"agree": 2, "disagree": 0}, "on_each_pair's_order": {"agree": 1, "disagree": 0}, "mean_difference": 0.255, "mean_absolute_difference_as_percent_of_the_mean_size": 10.9, "mean_absolute_difference_in_changes_between_members_as_percent_of_their_mean_size": 9.7}, "RPBE against r²SCAN+rVV10": {"on_each_member's_sign": {"agree": 2, "disagree": 0}, "on_each_pair's_order": {"agree": 0, "disagree": 0, "too_close_to_tell": 1}, "mean_difference": 1.14, "mean_absolute_difference_as_percent_of_the_mean_size": 48.4, "mean_absolute_difference_in_changes_between_members_as_percent_of_their_mean_size": 100.0}}}]}